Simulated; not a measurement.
{"formula": "Nb2PdSe2S4", "space_group": "C2/m", "property": "Seebeck coefficient against doping and temperature", "of": {"carriers": "holes"}, "method": {"name": "Boltzmann equation at a constant relaxation time, on r²SCAN's bands with spin–orbit coupling and without rVV10", "program": "The DFT code and BoltzTraP2 26.3.1", "known_error": "In our tests on six undoped semimetals at 300 K, it had the wrong sign in four, and missed the measured coefficients by 9 to 177 μV/K. In later tests with the DFT code on ScAs and WSi₂, whose bands overlap by over 1 eV, it had the right signs, and missed their small coefficients by up to 7 μV/K. Our only test on a doped crystal whose bands overlap by over 0.1 eV in r²SCAN was Cu₃SbSe₄, which is really a semiconductor, and there it missed measured coefficients by up to 340 μV/K. Our checks add no k-points between the lines that a note describes, so a value can occasionally be off by several times what they show, above all where many bands cross near an edge, as in a supercell."}, "notes": ["Each mass is that of one parabolic band with as many holes and the same conductivity or Seebeck coefficient. Those are of the holes alone, and count the undoped crystal's own among them.", "While one sign of carrier conducts, the coefficient depends on how the relaxation time changes with energy, and not on its length. The second set of values has scattering in proportion to the density of states, which in doped crystals missed measurements by more, nearly always falling short, and sometimes had the wrong sign. Among undoped semimetals it had the measured sign in CoSi, NbP, NbAs, TaAs and ScAs, but on r²SCAN's bands not in Fe₂VAl.", "Doping only moves the Fermi level in the static crystal's bands, which is crude at 10²¹ per cm³. Phonon drag and polarons are left out, and whether the crystal can be so doped or so heated isn't calculated."], "caution": "Some of these results are doubtful; see the notes after them.", "values": {"net_doping_per_cm3": [1e+18, 1e+19, 1e+20, 1e+21], "seebeck_coefficient_microvolt_per_K": {"300 K": [-6, -6, -8, -16], "600 K": [-13, -13, -14, -18], "900 K": [-16, -16, -17, -16]}, "seebeck_coefficient_with_scattering_by_density_of_states_microvolt_per_K": {"300 K": [-19, -19, -19, 47], "600 K": [-5, -4, -2, 30], "900 K": [8, 8, 10, 18]}, "seebeck_coefficient_by_axis_microvolt_per_K": {"best conducting": {"300 K": [-6, -6, -7, -14], "600 K": [-11, -11, -12, -16], "900 K": [-13, -13, -14, -15]}, "second": {"300 K": [-10, -10, -12, -34], "600 K": [-26, -26, -27, -35], "900 K": [-34, -34, -35, -22]}, "third": {"300 K": [-2, -2, -1, -38], "600 K": [-42, -42, -40, -31], "900 K": [-73, -73, -69, -22]}}, "conductivity_over_relaxation_time_1e18_per_ohm_m_s": {"300 K": [85, 85, 84, 68], "600 K": [83, 82, 82, 69], "900 K": [81, 81, 80, 70]}, "conductivity_over_relaxation_time_by_axis_1e18_per_ohm_m_s": {"best conducting": {"300 K": [220, 220, 220, 180], "600 K": [220, 220, 210, 180], "900 K": [210, 210, 210, 190]}, "second": {"300 K": [30, 30, 30, 21], "600 K": [29, 29, 29, 21], "900 K": [29, 29, 28, 22]}, "third": {"300 K": [2.2, 2.3, 2.3, 1.7], "600 K": [2.4, 2.4, 2.4, 1.8], "900 K": [2.7, 2.7, 2.6, 2.0]}}, "undoped_seebeck_coefficient_microvolt_per_K": {"300 K": -6, "600 K": -13, "900 K": -16}, "undoped_seebeck_coefficient_with_scattering_by_density_of_states_microvolt_per_K": {"300 K": -19, "600 K": -5, "900 K": 8}, "undoped_seebeck_coefficient_by_axis_microvolt_per_K": {"best conducting": {"300 K": -6, "600 K": -11, "900 K": -13}, "second": {"300 K": -10, "600 K": -26, "900 K": -34}, "third": {"300 K": -2, "600 K": -42, "900 K": -73}}, "undoped_conductivity_over_relaxation_time_1e18_per_ohm_m_s": {"300 K": 85, "600 K": 83, "900 K": 81}, "undoped_conductivity_over_relaxation_time_by_axis_1e18_per_ohm_m_s": {"best conducting": {"300 K": 220, "600 K": 220, "900 K": 210}, "second": {"300 K": 30, "600 K": 29, "900 K": 29}, "third": {"300 K": 2.2, "600 K": 2.4, "900 K": 2.7}}, "undoped_carriers_of_each_sign_per_cm3": {"300 K": 7.5e+20, "600 K": 7.6e+20, "900 K": 8e+20}, "fermi_level_below_the_valence_band_top_eV": {"300 K": [0.39, 0.39, 0.4, 0.5], "600 K": [0.38, 0.38, 0.4, 0.52], "900 K": [0.39, 0.39, 0.4, 0.53]}, "conductivity_mass_in_electron_masses": {"300 K": [0.46, 0.46, 0.47, 0.56], "600 K": [0.47, 0.47, 0.48, 0.6], "900 K": [0.5, 0.5, 0.51, 0.64]}, "seebeck_mass_in_electron_masses": {"300 K": [0.5, 0.5, 0.5, 0.27], "600 K": [0.46, 0.46, 0.45, 0.28], "900 K": [0.44, 0.44, 0.43, 0.32]}, "overlap_of_these_bands_eV": 0.53}, "structure": {"cell": {"a": 12.221, "b": 3.307, "c": 9.982, "beta": 115}, "sites": [["Pd", "2a", 0, 0, 0], ["Nb", "4i", 0.3183, 0, 0.707], ["Se", "4i", 0.0026, 0, 0.2473], ["S", "4i", 0.2097, 0, 0.1251], ["S", "4i", 0.3334, 0, 0.4544]], "relaxed_in": "r²SCAN+rVV10", "starting_structure": "a calculated one from the Open Quantum Materials Database"}, "ground_state": {"method": "r²SCAN+rVV10", "program": "dft", "energy_above_hull_meV_per_atom": 0, "magnetic_order": "none"}, "notes_on_the_results": {"notes": ["The undoped crystal's own electrons and holes change the coefficient by 10 μV/K or more up to 10²¹ per cm³ at 300 K, up to 10²¹ at 600 K and up to 10²¹ at 900 K, and the second set's often at heavier doping and lower temperature too. Those values, of which some even have their sign reversed, hang on the overlap, and on giving electrons and holes the same relaxation time. r²SCAN can close a real gap.", "The bands have an overlap of 0.53 eV, against an overlap of 0.55 eV without spin–orbit coupling. A narrow gap or an overlap can change much with the method, and these results with it.", "Within 0.3 eV of their top, the valence bands have maxima at a point near k = (0.47, 0, 0.3) (2 valleys). Here k is in the reciprocal axes of the conventional cell. Valleys with a barrier of under 15 meV between them count as one. Where two bands cross, the interpolation can make the crossing look like a valley.", "The sums count the calculated bands' states within 1.2 eV of the band edges, with BoltzTraP2's limit on the Fermi function's argument (fd._FD_XMAX) set to 60. For the second set, our script finds the mean squared velocity at each energy in bins of 0.005 meV, on up to eight randomly shifted k-meshes.", "BoltzTraP2 interpolated the bands from 1,489 k-points that symmetry leaves distinct, and misses further points near the edges by about 1 meV. The crystal's lattice planes lie up to 9.0 Å apart, so each k-point near a band edge was put on a line of 12 across the zone, at right angles to those planes. As a check, the sums were repeated with lines of half as many, and with a Fourier series that is smoother from one line to the next, and on a coarser mesh of the interpolated bands, each time with other random shifts. That changes the given tables of Seebeck coefficients and conductivities by 2% or less, with a coefficient's size taken as at least 86 μV/K and at most 500.", "If the real crystal has a gap, even HSE06 may leave it too narrow or closed, since the structure was relaxed without one, which can move the bonds that set it.", "The undoped values hang on the overlap, and the coefficient above all on the assumption that electrons and holes have the same relaxation time. At 900 K the two sets disagree even in its sign, so the bands alone don't settle it.", "The values without an axis are for grains of all orientations side by side. In so low a symmetry the axes are the conductivity's principal ones, which are found anew at each doping and temperature. It can conduct under 5% as well along the third as it does at best, so the coefficient there is of little use, and a few carriers of the other sign can set it.", "No doping that was calculated gives the coefficient the carriers' own sign, so they have no power factor."]}, "run_times": {"this_property": ["r²SCAN single point (9 atoms, 54 k-points): 27 s on 4 vCPUs (Intel Xeon).", "r²SCAN single point (9 atoms, 480 k-points): 18 s on 16 vCPUs (Intel Xeon).", "r²SCAN single point with band energies, 3 runs (9 atoms, 288 k-points): from 7 s (bands at 73 k-points) to 22 s (bands at 1,216 k-points) on 16 vCPUs, summing to 39 s.", "r²SCAN single point with band energies (9 atoms, 288 k-points, bands at 25 k-points): 29 s on 4 vCPUs (Intel Xeon).", "r²SCAN+SOC single point with band energies, 3 runs (9 atoms, 400 k-points): from 31 s (bands at 64 k-points) to 94 s (bands at 259 k-points) on 16 vCPUs (Intel Xeon), summing to 3.1 min.", "r²SCAN+SOC single point with band energies, 4 runs (9 atoms, 400 k-points, bands at 228 k-points): 66 s to 2.2 min each on 16 vCPUs (Intel Xeon), summing to 7.1 min.", "BoltzTraP2, band interpolation and Boltzmann transport, 4 runs (9 atoms, 7 bands): from 15 s (1,102 irreducible k-points) to 32 s (1,489 irreducible k-points) on 4 vCPUs (AMD EPYC), summing to 83 s.", "BoltzTraP2, band interpolation and search for valleys (9 atoms, 7 bands, 583 irreducible k-points): 5 s on 4 vCPUs (AMD EPYC).", "Together these used 3.1 vCPU-hours."]}}